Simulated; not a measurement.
{"formula": "TmCoGe", "space_group": "Pnma", "property": "magnetic moments under pressure", "method": {"name": "r²SCAN, from cells of slightly less and more volume with the shape and atoms relaxed, at 0 K", "program": "our DFT code", "known_error": "In our tests of r²SCAN on three strongly magnetic metals, the net moment's fall with pressure was within 12% of the measured one in two of them, but three times too small in YFe₂, and in 29 crystals whose d ln m/d ln V was 1 or more, another meta-GGA found no magnetic order in half, and typically differed by a factor of two in the rest; none of those tests used our PAW files with 4f in the core."}, "notes": ["The remaining notes are on the crystal's structure and ground state.", "Tm is calculated as trivalent, with its 4f electrons held in the core, so their moment and levels are left out. Its PAW file is pslibrary's, regenerated with an added f projector that was set by agreement with VASP.", "r²SCAN can give a metal moments that are too large, or that the real one lacks, and can choose the wrong order."], "caution": "The crystal's structure or ground state is in some doubt; see the notes after the results.", "structure": {"cell": {"a": 6.828, "b": 4.19, "c": 7.123}, "sites": [["Tm", "4c", 0.013, 0.25, 0.2025], ["Co", "4c", 0.3447, 0.25, 0.9374], ["Ge", "4c", 0.2063, 0.25, 0.6029]], "relaxed_in": "r²SCAN", "starting_structure": "a calculated one from the Materials Project"}, "values": {"log_moment_slope_with_log_volume": 2.85, "hydrostatic_bulk_modulus_GPa": 103}, "ground_state": {"method": "r²SCAN", "program": "our DFT code", "energy_above_hull_meV_per_atom": 0, "magnetic_order_without_4f_moments": "antiferromagnetic"}, "notes_on_the_results": {"notes": ["With 2% less and more volume (steps of 0.02 in ln V), and the shape and atoms relaxed, in the same magnetic order, the pressure changes by +2.15 and −1.97 GPa, which is a bulk modulus of 103 GPa. Each 1% of volume changes a by 0.36%, b by 0.26% and c by 0.38%.", "The integral of the spin density's size, which is 0.50 μB per atom, changes by −5.91% when squeezed and by +5.47% when stretched, so d ln m/d ln V is 2.85.", "The remaining notes are on the crystal's structure and ground state.", "In its magnetic order, a distortion strains the crystal by up to 0.4% and shifts atoms by up to 0.01 Å, which is averaged out in the structure that is given."]}, "run_times": {"this_property": ["Our DFT code, r²SCAN relaxation in a fixed cell, 7 runs (24 atoms, 240 k-points, spin-polarised): from 75 s (2 steps) to 2.8 min (4 steps) on 16 vCPUs (AMD EPYC), summing to 15 min."]}}